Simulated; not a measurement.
{"formula": "AgCuPtF6", "space_group": "P4_2nm", "property": "refractive index and optical absorption", "method": {"name": "r²SCAN by independent particles, moved to HSE06's gap, without excitons, local fields, phonons or spin–orbit coupling", "program": "dft", "known_error": "In our tests on 54 crystals with direct gaps over 1.2 eV, it missed the refractive index measured below the gap by 3% on average, while Abbe numbers were about a quarter too high, and absorption near the edge was often only half the measured."}, "notes": ["The onsets share the error of HSE06's gap. We have no test on such crystals, and in our tests on nine compounds of Pd, Pt or Ir without moments, none an oxide, fluoride or chloride, HSE06 missed the measured gap by 0.3 eV on average, either way.", "The remaining notes are on the crystal's structure and ground state.", "r²SCAN puts Cu's and Ag's filled d levels too high, so such a compound's gap is typically 1 to 2 eV too narrow, and can close."], "caution": "Some of these results are doubtful; see the notes after them.", "values": {"refractive_index_at_long_wavelengths": 2.74, "electronic_permittivity": 7.49, "refractive_index_at_589_nm": 2.74, "refractive_index_at_589_nm_by_polarisation": {"across c": 2.9, "along c": 2.39}, "birefringence_at_long_wavelengths": 0.384, "birefringence_at_589_nm": 0.516, "abbe_number": null, "onset_of_direct_absorption_at_1_per_μm_eV": 1.39, "onset_above_band_gap_eV": 0.05, "onset_of_direct_absorption_at_10_per_μm_eV": 1.48, "direct_absorption_at_589_nm_per_μm": 55, "efficiency_of_an_ideal_solar_cell_0.5_μm_thick_by_direct_absorption_percent": 32.2}, "structure": {"cell": {"a": 4.989, "c": 9.993}, "sites": [["Ag", "2a", 0, 0, 0], ["Cu", "2a", 0, 0, 0.3258], ["Pt", "2a", 0, 0, 0.6675], ["F", "4c", 0.1749, 0.1749, 0.5103], ["F", "4c", 0.2057, 0.2057, 0.8068], ["F", "4c", 0.217, 0.217, 0.1819]], "relaxed_in": "r²SCAN", "starting_structure": "a calculated one from the Alexandria database"}, "ground_state": {"method": "r²SCAN", "program": "dft", "energy_above_hull_meV_per_atom": 119, "magnetic_order": "none"}, "notes_on_the_results": {"notes": ["Every transition is moved up by 0.72 eV, which makes the least direct gap 1.35 eV, as in HSE06. That is also its band gap, to within 0.02 eV.", "The transition across r²SCAN's least direct gap, at A, is weak: its Kane energy 2|p|²/m is 0.01 eV, as a mean over polarisations (0.00 across c and 0.04 along c). No transition at that point up to 3.0 eV higher has a mean Kane energy of 1 eV.", "The polarisations' onsets lie close together: their spread, from where one reaches 1 per μm to where all do, is 0.01 eV.", "Up to 8 eV, the mean ε₂, smoothed by 0.1 eV, has peaks of 20 at 1.8 eV and 0.79 at 4.0 eV.", "Light of 589 nm lies above the direct gap, so the index there is the real part of a complex one, which we haven't tested and which can change fast with the wavelength. The mean index doesn't rise from 656 nm to 486, where it is 2.85 and 0.97, so it has no Abbe number.", "Sunlight (AM1.5G) offers 35.0 mA/cm² above the band gap of 1.34 eV, of which a film 500 nm thick on a mirror, with no reflection at its front, absorbs 33.5. With only the radiative loss of a perfect absorber with that gap, a film's efficiency would be 32.2%. That is as uncertain as the absorption near the edge.", "The shift exceeds the gap that it corrects, so the strength of the absorption near the edge is uncertain. If p, d or f levels of Pt form a band edge, spin–orbit coupling mixes them, which can brighten a weak or forbidden transition, though not one that parity forbids."]}, "run_times": {"this_property": ["HSE06 single point with band energies (18 atoms, 64 k-points, bands at 2 k-points): 44 s on 16 vCPUs (AMD EPYC).", "r²SCAN single point with independent-particle optics (18 atoms, 128 k-points, 162 bands, k·p interpolation between the k-points): 77 s on 4 vCPUs (AMD EPYC).", "r²SCAN single point with independent-particle optics (18 atoms, 128 k-points, 1 k-point for the optics, 34 empty bands): 37 s on 4 vCPUs (AMD EPYC).", "Together these used 19 vCPU-minutes."]}}